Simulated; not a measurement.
{"formula": "HfZn2Ge2", "space_group": "Cmcm", "property": "relaxed structure and formation energy", "method": {"name": "r²SCAN", "program": "dft", "known_error": "On alloys and other crystals with few anions or none in our tests, it missed measured formation enthalpies by 0.05 eV per atom and volumes by 1.5% on average. Its competing phases and elements may have used any of our builds. Put on one zero, their energies agreed within 0.13 meV per atom in nine of ten, but about one magnetic run in fifty ended in another state."}, "notes": ["A learned potential took the relaxation's first steps, and DFT finished it. No distortion of lower symmetry was looked for, except any that an order of spins or orbitals brings, so the crystal may be unstable against one.", "The values with spin–orbit coupling rest on a further run, with no atom moved. All the others leave it out.", "The hull is built from a list of measured and predicted phases of these elements, in the same method. Most of those were relaxed by a learned potential and then loosely by DFT, which in a few left the potential's cell as it was.", "In our tests the cohesive energies of 22 transition metals missed by 0.4 eV per atom on average, and a compound carries its elements' errors in proportion.", "The states at the Fermi level are averaged over about 0.1 eV.", "A label such as Zn1 counts that element's sites, in the structure's order.", "The formation energy is relative to hcp Hf, hcp Zn and diamond Ge.", "Our list of phases has no other structure of this formula, so none was compared."], "values": {"formation_energy_eV_per_atom": -0.261, "energy_above_hull_meV_per_atom": 27, "cohesive_energy_eV_per_atom": 3.67, "band_gap_eV": 0.0, "states_at_fermi_level_per_eV_per_atom": 0.26, "unenhanced_sommerfeld_coefficient_mJ_per_K2_per_mol_of_atoms": 0.62, "density_g_per_cm3": 9.25, "volume_Å3_per_atom": 16.31, "magnetic_order": "none", "formation_energy_with_spin_orbit_eV_per_atom": -0.26, "band_gap_with_spin_orbit_eV": 0.0, "states_at_fermi_level_with_spin_orbit_per_eV_per_atom": 0.26, "dimensions_of_bonding": 3, "is_polar": false, "nearest_neighbours_Å": {"Zn–Ge": 2.63, "Ge–Ge": 2.68, "Hf–Ge": 2.78}, "neighbours": {"Hf": "8 Ge (4 at 2.78 and 4 at 2.86 Å) and 4 Zn (2 at 3.18 and 2 at 3.21 Å) [distorted cuboctahedron]", "Zn1": "2 Ge at 2.63 Å, 8 Zn (4 at 2.68, 2 at 2.71 and 2 at 2.73 Å) and 2 Hf at 3.18 Å [cuboctahedron]", "Zn2": "2 Ge at 2.65 Å, 8 Zn (4 at 2.68, 2 at 2.69 and 2 at 2.71 Å) and 2 Hf at 3.21 Å [cuboctahedron]", "Ge1": "4 Zn (2 at 2.63 and 2 at 2.65 Å) and 4 Hf at 2.78 Å", "Ge2": "4 Ge at 2.68 Å and 4 Hf at 2.86 Å"}, "shortest_distances_of_other_pairs_Å": {"Hf–Hf": 3.79}, "lowest_mixture_of_other_formulas": [{"formula": "HfGe2", "space_group": "Cmcm", "share_of_atoms": 0.6, "formation_energy_eV_per_atom": -0.479, "structure_is_from": "the Materials Project"}, {"formula": "Zn", "share_of_atoms": 0.4}], "energy_above_that_mixture_meV_per_atom": 27}, "structure": {"cell": {"a": 3.787, "b": 22.762, "c": 3.785}, "sites": [["Hf", "4c", 0, 0.1557, 0.25], ["Zn", "4c", 0, 0.5432, 0.25], ["Zn", "4c", 0, 0.9579, 0.25], ["Ge", "4c", 0, 0.3766, 0.25], ["Ge", "4c", 0, 0.7501, 0.25]], "relaxed_in": "r²SCAN", "before_relaxation": {"source": "a calculated one from the Alexandria database", "space_group": "Cmcm", "cell": {"a": 3.839, "b": 22.748, "c": 3.831}, "sites": [["Hf", "4c", 0, 0.155, 0.25], ["Zn", "4c", 0, 0.5435, 0.25], ["Zn", "4c", 0, 0.9572, 0.25], ["Ge", "4c", 0, 0.3736, 0.25], ["Ge", "4c", 0, 0.7501, 0.25]]}}, "notes_on_the_results": {"notes": ["No lower state came from starting with parallel spins.", "Its electrons could fill whole bands, but these overlap the next by at least 1.05 eV."]}, "run_times": {"relaxation_and_ground_state": ["The learned potential PET-MAD, first guess at the structure, which DFT may not use (10 atoms): 12 s on 4 vCPUs (AMD EPYC).", "r²SCAN single point, 5 runs (10 atoms): from 12 s (243 k-points, light settings) to 23 s (640 k-points) on 4 vCPUs (AMD EPYC), summing to 81 s.", "r²SCAN relaxation (10 atoms, 240 k-points, 5 steps): 11 s on 16 vCPUs (AMD EPYC).", "r²SCAN single point with band energies (10 atoms, 288 k-points, bands at 212 k-points): 14 s on 16 vCPUs (AMD EPYC).", "r²SCAN single point with density of states (10 atoms, 140 k-points, 1,120-point k-mesh for the density of states): 11 s on 16 vCPUs (AMD EPYC).", "r²SCAN+SOC single point with density of states (10 atoms, 140 k-points, 1,120-point k-mesh for the density of states): 52 s on 16 vCPUs (AMD EPYC).", "Together these used 30 vCPU-minutes."]}}